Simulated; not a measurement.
{"formula": "Sr8PdRh3O16", "space_group": "I-4", "property": "relaxed structure and formation energy", "method": {"name": "r²SCAN", "program": "dft", "known_error": "On oxides and halides in our tests, it missed measured formation enthalpies by 0.07 eV per atom and volumes by 1% on average. Its competing phases and elements may have used any of our builds. Put on one zero, their energies agreed within 0.13 meV per atom in nine of ten, but about one magnetic run in fifty ended in another state."}, "notes": ["A learned potential took the relaxation's first steps, and DFT finished it. No distortion of lower symmetry was looked for, except any that an order of spins or orbitals brings, so the crystal may be unstable against one.", "The hull is built from a list of measured and predicted phases of these elements, in the same method. Most of those were relaxed by a learned potential and then loosely by DFT, which in a few left the potential's cell as it was.", "In our tests the cohesive energies of 22 transition metals missed by 0.4 eV per atom on average, and a compound carries its elements' errors in proportion.", "The states at the Fermi level are averaged over about 0.1 eV.", "A label such as Sr1 counts that element's sites, in the structure's order.", "The formation energy is relative to fcc Sr (ferromagnetic in r²SCAN, unlike the real metal; the moments lower that metal by about 8 meV per Sr atom), fcc Pd (ferromagnetic in r²SCAN, unlike the real metal; the moments lower that metal by about 10 meV per Pd atom), fcc Rh and O₂ molecules.", "Our list of phases has no other structure of this formula, so none was compared.", "Without a U, r²SCAN can turn an insulating oxide or halide with moments into a metal.", "The calculation leaves out spin–orbit coupling, which is strong on Rh, and can change or remove the moments, and with them the order and any gap.", "r²SCAN can give a metal moments that are too large, or that the real one lacks, and can choose the wrong order."], "caution": "Some of these results are doubtful; see the notes after them.", "structure": {"cell": {"a": 5.461, "c": 25.844}, "sites": [["Sr", "4e", 0, 0, 0.176], ["Sr", "4e", 0, 0, 0.3241], ["Sr", "4f", 0, 0.5, 0.0743], ["Sr", "4f", 0, 0.5, 0.5743], ["Pd", "2a", 0, 0, 0], ["Rh", "2b", 0, 0, 0.5], ["Rh", "2c", 0, 0.5, 0.25], ["Rh", "2d", 0, 0.5, 0.75], ["O", "4e", 0, 0, 0.0801], ["O", "4e", 0, 0, 0.421], ["O", "4f", 0, 0.5, 0.1704], ["O", "4f", 0, 0.5, 0.6704], ["O", "8g", 0.1928, 0.3047, 0.5], ["O", "8g", 0.201, 0.2009, 0.25]], "relaxed_in": "r²SCAN", "before_relaxation": {"source": "a guess, made by putting other elements into another crystal's structure, and relaxing or resizing it with learned potentials", "space_group": "I-4", "cell": {"a": 5.448, "c": 25.943}, "sites": [["Sr", "4e", 0, 0, 0.1759], ["Sr", "4e", 0, 0, 0.3243], ["Sr", "4f", 0, 0.5, 0.0745], ["Sr", "4f", 0, 0.5, 0.5747], ["Pd", "2a", 0, 0, 0], ["Rh", "2b", 0, 0, 0.5], ["Rh", "2c", 0, 0.5, 0.25], ["Rh", "2d", 0, 0.5, 0.75], ["O", "4e", 0, 0, 0.0796], ["O", "4e", 0, 0, 0.4204], ["O", "4f", 0, 0.5, 0.1705], ["O", "4f", 0, 0.5, 0.6706], ["O", "8g", 0.1893, 0.3076, 0.5002], ["O", "8g", 0.1998, 0.1998, 0.25]]}}, "values": {"formation_energy_eV_per_atom": -2.173, "energy_above_hull_meV_per_atom": 6, "cohesive_energy_eV_per_atom": 5.04, "band_gap_eV": 0.0, "states_at_fermi_level_per_eV_per_atom": 0.2, "unenhanced_sommerfeld_coefficient_mJ_per_K2_per_mol_of_atoms": 0.47, "density_g_per_cm3": 5.91, "volume_Å3_per_atom": 13.76, "magnetic_order": "ferromagnetic", "kind_of_order_is_decided_in_this_method": false, "net_moment_μB_per_formula_unit": 3.0, "dimensions_of_bonding": 3, "is_polar": false, "nearest_neighbours_Å": {"Rh–O": 1.97, "Pd–O": 1.99, "Sr–O": 2.44}, "neighbours": {"Sr1, Sr2, Sr3 and Sr4": "7 O at 2.44 to 2.73 Å [2 more O at 3.00 to 3.05 Å]", "Pd": "6 O (4 at 1.99 and 2 at 2.07 Å) [PdO₆ octahedron]", "Rh1, Rh2 and Rh3": "6 O at 1.97 to 2.06 Å [RhO₆ octahedron]", "O1": "1 Pd at 2.07 Å and 5 Sr (1 at 2.48 and 4 at 2.73 Å)", "O2, O3 and O4": "1 Rh at 2.04 to 2.06 Å and 5 Sr at 2.48 to 2.73 Å", "O5": "1 Rh at 1.97 Å, 1 Pd at 1.99 Å (Rh–O–Pd 155°) and 2 Sr at 2.44 Å", "O6": "2 Rh at 1.97 Å (158° apart) and 2 Sr at 2.46 Å"}, "shortest_distances_of_other_pairs_Å": {"Sr–Rh": 3.33, "Sr–Pd": 3.34, "Sr–Sr": 3.79, "Pd–Rh": 3.86, "Rh–Rh": 3.86}, "lowest_mixture_of_other_formulas": [{"formula": "Sr2RhO4", "space_group": "I4_1/acd", "share_of_atoms": 0.75, "formation_energy_eV_per_atom": -2.217, "structure_is_from": "the Materials Project"}, {"formula": "Sr7Pd4O15", "space_group": "Pc", "share_of_atoms": 0.206, "formation_energy_eV_per_atom": -1.985, "structure_is_by_analogy": true}, {"formula": "Sr4PdO6", "space_group": "R-3c", "share_of_atoms": 0.044, "formation_energy_eV_per_atom": -2.442, "structure_is_from": "the Materials Project"}], "energy_above_that_mixture_meV_per_atom": 6}, "notes_on_the_results": {"notes": ["Through its 7 O, Sr1 shares edges with 9 Sr and 4 Rh, and corners with 4 Sr and 1 Pd. Through its 7 O, Sr2 shares edges with 9 Sr and 4 Rh, and corners with 4 Sr and 1 Rh. Through their 7 O, Sr3 and Sr4 each share edges with 9 Sr, 2 Pd and 2 Rh, and corners with 4 Sr and 1 Rh. Through its 6 O, Pd shares edges with 8 Sr, and corners with 2 Sr and 4 Rh. Through its 6 O, Rh1 shares edges with 8 Sr, and corners with 2 Sr and 4 Pd. Through their 6 O, Rh2 and Rh3 each share edges with 8 Sr, and corners with 2 Sr and 4 Rh (Rh–O–Rh 158°).", "The relaxed crystal is itself among the listed phases, one built by analogy with a form of Sr₈Rh₃RuO₁₆.", "The magnetic order is undecided, since the lowest states are too close to rank with confidence.", "A distortion to a lower symmetry shifts atoms by up to 0.04 Å, which is averaged out in the structure that is given. Before that averaging, Rh1 has 6 O (2 at 1.94, 2 at 2.00 and 2 at 2.04 Å)."]}, "run_times": {"relaxation_and_ground_state": ["The learned potential PET-MAD, first guess at the structure, which DFT may not use (28 atoms): 14 s on 4 vCPUs (AMD EPYC).", "r²SCAN single point, 2 runs (28 atoms): 31 s (72 k-points, light settings) and 36 s (25 k-points, spin-polarised) on 4 vCPUs (AMD EPYC).", "r²SCAN single point, 21 runs (spin-polarised): from 15 s (28 atoms, 64 k-points, light settings) to 11 min (112 atoms, 32 k-points, light settings) on 16 vCPUs (AMD EPYC), summing to 49 min.", "r²SCAN relaxation, 5 runs (spin-polarised): from 52 s (28 atoms, 100 k-points, 5 steps) to 40 min (112 atoms, 30 k-points, 17 steps) on 16 vCPUs (AMD EPYC), summing to 2.1 h.", "r²SCAN relaxation, 3 runs (112 atoms, 72 k-points, spin-polarised, 6 steps): 9.4 to 12 min each on 32 vCPUs (AMD EPYC), summing to 32 min.", "r²SCAN single point, 4 runs (28 atoms, spin-polarised, light settings): from 42 s (72 k-points) to 2.3 min (64 k-points) on 16 vCPUs (AMD EPYC), summing to 5.8 min.", "r²SCAN single point with band energies, 2 runs (112 atoms, 72 k-points, spin-polarised): 7.4 min (bands at 6 k-points) and 15 min (bands at 78 k-points) on 16 vCPUs (AMD EPYC).", "Together these used 72 vCPU-hours."]}}